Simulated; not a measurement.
{"material": "amorphous SiO₂/largely crystalline HfO₂ with an oxide layer of 50% Ge and 50% La, at 3.6×10¹⁴ cations/cm²", "family": "thinner and thicker dipole layers between amorphous silica and largely crystalline hafnia", "design": {"dopant": "La", "codopant": "Ge", "share": 50, "cations": 4}, "added_cations_1e14_per_cm2": {"Ge": 1.81, "La": 1.81}, "method": "Learned potentials made this structure. NEP89 quenched the two films, and PET-MAD relaxed them, and then, with every mass set to 25 u, melted the middle of the stack at 5000 K, held it at 3200 K for 4.5 ps, cooled it to 1400 K in 9 ps and then to 100 K, and relaxed it. r²SCAN at 500 eV (PAW, Γ point, dipole correction) then relaxed it for up to 12 steps, towards 0.12 eV/Å. Atoms tagged 0 stayed where the potentials put them, and those tagged 2 moved as one body. The undoped stacks' and crystalline oxides' values were calculated beforehand in the DFT code, with the same PAW files. A threshold shift is the vacuum step of a blank, which is the same stack with a layer of HfO₂, less this stack's. The blank's layer has as many cations as this one. What HSE06 adds to the blank is taken from a blank with eight. No cell was tested for whether bonds still join the silica to the hafnia.", "check_against_measurements": "At this dose the method failed its check. With La, Al and Y, mean shifts from the blank were 0.165 V off, where predicting no shift gives 0.166, though the three came out in the measured order. From the stack with no layer, which wasn't the check's zero, they were 0.05 V off. The measured values were interpolated or scaled from other doses, and the other elements and quantities are unchecked at this one. No measured shift was compared for Ge. Measured with La alone, in other stacks: −55 mV for each 10¹⁴/cm² (Suarez-Segovia et al., IEEE Electron Device Letters), and −0.35 V from a cap of unknown dose (Sato et al., VLSI Symposium 2008).", "limits": "There is no silicon channel, gate metal or fixed charge, and the layer was put at the interface by hand. The potentials have no explicit long-range electrostatics. PET-MAD's energies favour large dipoles more than r²SCAN's do, so it probably exaggerates differences between layers. The slab's free faces can set its gap. The melt's height is fixed by an assumed volume for each oxide, which the added thickness mostly repeats.", "note": "This is one small glass. Its step scatters from glass to glass by 0.6 to 1.2 V, depending on the layer, so only the mean of many is a prediction. A state's shares are as the DFT code divides it among the atoms, and another division would give other shares.", "zero_of_the_shifts": "The blank only adds HfO₂ to HfO₂, which should shift nothing, yet its vacuum step lies 0.21 ± 0.05 V from that of the stack with no layer, for an unknown cause. So the zero of these shifts is unsure by about that much, and those from the blank were mostly more negative than the measured ones.", "threshold_shift_of_all_cells_V": {"mean": -0.225, "standard_error": 0.069, "cells": 127, "mean_from_the_stack_with_no_layer": -0.007}, "r2SCAN": {"vacuum_step_hafnia_less_silica_eV": -1.086, "slab_gap_eV": 4.235, "highest_filled_state_shares": {"Si": 0.01, "O": 0.92, "Hf": 0.04, "La": 0.03, "Ge": 0.0}, "lowest_empty_state_shares": {"Si": 0.0, "O": 0.4, "Hf": 0.6, "La": 0.0, "Ge": 0.0}, "threshold_shift_V": -0.721, "largest_force_left_eV_per_angstrom": 2.573, "dopants": {"Ge": {"effective_coordination_number": 3.92, "oxygen_bond_angstrom": 1.751, "share_of_its_oxygens_on_Si": 0.38, "share_of_its_oxygens_on_Hf": 0.5}, "La": {"effective_coordination_number": 4.29, "oxygen_bond_angstrom": 2.376, "share_of_its_oxygens_on_Si": 0.44, "share_of_its_oxygens_on_Hf": 0.44}}, "Si_O_Si_bridges": 45, "oxygens_on_one_Si": 6, "O_O_bonds": 0}, "structure_from_the_learned_potentials": {"cell_angstrom": [10.5, 10.5, 28.0], "elements": "Si O O Si O O Si O O O O O O O O O O O Si Si O Si O O O O Si Si O O Si O O Si Si O Si O Si Si O O O O Si Si O O O O O O O Si Si O O O Si Si Si O O Si O O O Si O O O Si O Hf Hf O Hf O O O Hf O O Hf O O O O O O Hf Hf Hf O O O O Hf O Hf Hf O O Hf Hf O O Hf O Hf Hf O Hf O Hf O Hf O O O O O Hf O O Hf O O O Hf O O O O O O O O O O O Hf O Hf O O O O O O La La Ge Ge O", "tags": "11011001011100100110111101100100010001010000011110010010001101101000101011122212211221222112121122221112122112222112111122112212112121122122111211111111111", "positions_angstrom": [[5.169, 9.024, 10.843], [3.523, 6.695, 9.839], [6.627, 9.704, 5.454], [9.43, 1.794, 11.935], [7.033, 4.47, 12.947], [6.718, 4.893, 7.648], [4.509, 2.993, 8.361], [5.905, 2.912, 9.122], [7.6, 8.615, 7.746], [0.147, 0.789, 12.292], [5.421, 5.713, 11.439], [6.627, 0.252, 9.649], [5.556, 5.339, 5.311], [1.045, 4.351, 5.972], [4.065, 9.673, 9.873], [8.348, 3.036, 8.311], [1.243, 9.675, 5.585], [7.508, 4.627, 10.254], [1.34, 5.055, 12.128], [0.204, 8.68, 6.362], [4.374, 8.008, 11.901], [6.468, 0.94, 11.177], [2.777, 0.183, 12.451], [9.298, 8.503, 12.802], [4.457, 6.346, 7.43], [5.448, 2.094, 11.47], [4.004, 6.454, 11.362], [7.862, 9.688, 6.531], [9.864, 2.401, 6.274], [1.235, 4.461, 10.602], [4.021, 10.445, 8.471], [7.293, 3.114, 5.863], [2.915, 6.08, 5.338], [0.855, 3.001, 9.97], [3.371, 5.82, 8.493], [4.822, 3.277, 6.782], [7.117, 3.914, 8.892], [8.929, 9.655, 9.711], [1.555, 5.878, 6.227], [7.006, 5.336, 11.621], [3.652, 4.265, 8.911], [3.831, 10.454, 5.35], [1.917, 5.953, 7.808], [3.85, 1.557, 8.56], [6.113, 4.17, 6.309], [1.538, 0.47, 11.464], [6.412, 8.306, 10.073], [0.106, 6.105, 12.448], [5.719, 10.101, 11.94], [1.891, 1.73, 6.203], [5.171, 9.845, 7.489], [1.852, 1.849, 10.573], [8.015, 0.734, 7.02], [0.844, 2.901, 6.708], [9.537, 7.193, 11.85], [9.223, 9.119, 5.853], [2.683, 10.059, 7.635], [0.941, 3.118, 8.321], [10.424, 8.997, 9.576], [7.412, 9.336, 9.245], [2.395, 0.167, 6.148], [2.804, 5.84, 12.214], [8.04, 6.574, 11.746], [8.362, 2.306, 6.84], [1.073, 9.831, 10.353], [4.749, 7.971, 5.432], [0.517, 7.113, 5.97], [4.431, 6.442, 5.816], [10.191, 7.594, 10.394], [0.293, 8.938, 7.968], [9.886, 2.616, 10.593], [5.069, 9.499, 5.89], [1.339, 3.928, 13.25], [6.633, 2.289, 18.557], [4.651, 9.119, 13.924], [3.765, 9.065, 20.87], [4.883, 7.317, 21.158], [6.248, 0.314, 22.631], [2.256, 7.01, 18.095], [3.764, 5.571, 20.87], [4.88, 0.316, 21.156], [0.195, 1.859, 16.676], [0.131, 8.923, 16.891], [7.546, 9.06, 22.259], [3.765, 2.068, 20.868], [8.361, 3.854, 15.419], [9.016, 5.563, 20.87], [6.292, 2.06, 20.672], [8.69, 0.31, 22.681], [9.174, 2.718, 13.255], [9.159, 7.396, 17.12], [2.298, 9.064, 22.263], [0.881, 5.505, 18.513], [3.441, 3.818, 22.682], [10.339, 7.334, 19.041], [4.944, 3.79, 19.063], [8.69, 3.808, 22.68], [4.88, 3.819, 21.156], [8.695, 7.312, 22.687], [7.543, 2.059, 22.257], [4.328, 0.361, 17.068], [7.992, 1.088, 11.688], [2.97, 9.406, 17.662], [2.295, 2.066, 22.258], [3.95, 7.518, 17.061], [0.999, 3.816, 22.632], [9.017, 9.06, 20.87], [1.242, 8.89, 18.52], [4.725, 5.561, 17.059], [10.134, 7.312, 21.162], [10.13, 3.811, 21.157], [1.046, 9.055, 20.679], [7.545, 5.561, 22.259], [0.256, 0.276, 18.867], [6.53, 8.898, 18.579], [3.447, 7.318, 22.689], [1.083, 2.18, 18.435], [5.422, 9.01, 16.939], [3.81, 7.807, 15.094], [5.447, 0.255, 18.919], [6.294, 9.058, 20.675], [6.253, 7.312, 22.632], [3.873, 3.594, 17.035], [5.38, 2.15, 16.984], [6.249, 3.815, 22.63], [2.295, 5.567, 22.262], [2.011, 4.058, 17.695], [1.042, 2.06, 20.674], [7.448, 6.959, 18.131], [9.418, 0.226, 16.868], [6.293, 5.562, 20.674], [8.625, 7.429, 15.265], [1.043, 5.56, 20.676], [10.425, 3.758, 19.092], [6.539, 8.758, 14.072], [3.441, 0.318, 22.681], [9.015, 2.059, 20.866], [3.379, 3.369, 15.231], [1.004, 7.311, 22.638], [0.999, 0.316, 22.632], [8.31, 9.237, 17.816], [6.161, 5.468, 18.571], [5.064, 7.386, 19.017], [10.131, 0.31, 21.157], [8.789, 10.266, 15.05], [10.294, 5.719, 16.884], [8.099, 1.292, 17.841], [7.474, 4.054, 18.413], [6.272, 2.105, 14.166], [2.946, 1.691, 17.806], [4.1, 2.196, 13.368], [0.072, 3.818, 15.195], [7.572, 3.191, 14.038], [8.291, 8.796, 14.236], [4.244, 0.202, 15.03]]}, "structure_after_r2SCAN": {"cell_angstrom": [10.5, 10.5, 28.0], "elements": "Si O O Si O O Si O O O O O O O O O O O Si Si O Si O O O O Si Si O O Si O O Si Si O Si O Si Si O O O O Si Si O O O O O O O Si Si O O O Si Si Si O O Si O O O Si O O O Si O Hf Hf O Hf O O O Hf O O Hf O O O O O O Hf Hf Hf O O O O Hf O Hf Hf O O Hf Hf O O Hf O Hf Hf O Hf O Hf O Hf O O O O O Hf O O Hf O O O Hf O O O O O O O O O O O Hf O Hf O O O O O O La La Ge Ge O", "tags": "11011001011100100110111101100100010001010000011110010010001101101000101011122212211221222112121122221112122112222112111122112212112121122122111211111111111", "positions_angstrom": [[5.177, 8.964, 10.811], [3.633, 6.646, 9.863], [6.627, 9.704, 5.454], [9.458, 1.85, 12.014], [7.454, 4.743, 12.947], [6.718, 4.893, 7.648], [4.509, 2.993, 8.361], [5.888, 2.932, 9.167], [7.6, 8.615, 7.746], [0.226, 0.927, 12.385], [5.651, 5.76, 11.482], [6.767, 0.151, 9.641], [5.556, 5.339, 5.311], [1.045, 4.351, 5.972], [4.094, 9.71, 9.897], [8.348, 3.036, 8.311], [1.243, 9.675, 5.585], [7.586, 4.59, 10.25], [1.587, 4.824, 12.074], [0.204, 8.68, 6.362], [4.471, 7.934, 11.902], [6.71, 0.766, 11.191], [2.773, 0.288, 12.327], [10.009, 8.298, 12.531], [4.457, 6.346, 7.43], [5.803, 1.971, 11.617], [4.167, 6.375, 11.367], [7.862, 9.688, 6.531], [9.864, 2.401, 6.274], [1.441, 4.372, 10.527], [4.021, 10.445, 8.471], [7.293, 3.114, 5.863], [2.915, 6.08, 5.338], [0.853, 2.981, 9.944], [3.371, 5.82, 8.493], [4.822, 3.277, 6.782], [7.117, 3.914, 8.892], [8.972, 9.299, 9.825], [1.555, 5.878, 6.227], [7.258, 5.427, 11.577], [3.652, 4.265, 8.911], [3.831, 10.454, 5.35], [1.917, 5.953, 7.808], [3.85, 1.557, 8.56], [6.113, 4.17, 6.309], [1.49, 0.473, 11.421], [6.359, 8.191, 10.006], [0.29, 5.778, 12.346], [5.914, 9.936, 11.913], [1.891, 1.73, 6.203], [5.171, 9.845, 7.489], [1.792, 1.755, 10.42], [8.015, 0.734, 7.02], [0.844, 2.901, 6.708], [9.924, 6.957, 11.639], [9.223, 9.119, 5.853], [2.683, 10.059, 7.635], [0.941, 3.118, 8.321], [10.518, 8.83, 9.573], [7.465, 9.173, 9.278], [2.395, 0.167, 6.148], [3.015, 5.655, 12.202], [8.363, 6.606, 11.502], [8.362, 2.306, 6.84], [1.015, 9.789, 10.393], [4.749, 7.971, 5.432], [0.517, 7.113, 5.97], [4.431, 6.442, 5.816], [10.583, 7.34, 10.197], [0.293, 8.938, 7.968], [9.896, 2.714, 10.684], [5.069, 9.499, 5.89], [1.676, 3.612, 13.108], [7.716, 1.541, 18.224], [5.584, 8.592, 13.787], [4.939, 8.301, 20.472], [6.057, 6.553, 20.761], [7.422, -0.45, 22.234], [3.388, 6.275, 17.699], [4.938, 4.806, 20.473], [6.054, -0.448, 20.759], [1.162, 1.279, 16.443], [1.263, 8.196, 16.511], [8.72, 8.295, 21.862], [4.939, 1.304, 20.471], [8.68, 4.026, 15.537], [10.19, 4.799, 20.473], [7.466, 1.296, 20.275], [9.864, -0.454, 22.284], [9.003, 2.699, 13.34], [10.274, 6.673, 16.731], [3.472, 8.3, 21.866], [2.096, 4.741, 18.149], [4.615, 3.054, 22.285], [11.491, 6.563, 18.647], [6.106, 3.035, 18.648], [9.864, 3.044, 22.283], [6.054, 3.054, 20.759], [9.869, 6.548, 22.29], [8.717, 1.295, 21.86], [5.415, -0.368, 16.786], [8.215, 0.838, 11.691], [4.127, 8.646, 17.389], [3.469, 1.302, 21.861], [5.082, 6.767, 16.742], [2.173, 3.052, 22.235], [10.191, 8.295, 20.472], [2.363, 8.127, 18.138], [5.802, 4.828, 16.671], [11.308, 6.547, 20.764], [11.304, 3.047, 20.76], [2.22, 8.29, 20.282], [8.719, 4.796, 21.862], [1.444, -0.454, 18.503], [7.668, 8.15, 18.184], [4.621, 6.554, 22.292], [2.294, 1.522, 18.088], [6.571, 8.301, 16.519], [4.824, 7.117, 14.808], [6.559, -0.512, 18.589], [7.468, 8.294, 20.278], [7.427, 6.548, 22.235], [4.987, 2.886, 16.478], [6.5, 1.368, 16.632], [7.423, 3.05, 22.233], [3.469, 4.802, 21.865], [3.475, 3.342, 17.846], [2.216, 1.296, 20.277], [8.588, 6.219, 17.731], [10.582, -0.468, 16.696], [7.467, 4.797, 20.277], [9.544, 7.008, 14.966], [2.217, 4.796, 20.279], [11.559, 3.048, 18.681], [7.484, 8.462, 13.764], [4.615, -0.447, 22.284], [10.188, 1.295, 20.469], [3.559, 2.73, 15.214], [2.178, 6.547, 22.24], [2.173, -0.448, 22.235], [9.497, 8.469, 17.56], [7.342, 4.674, 18.123], [6.227, 6.623, 18.612], [11.305, -0.454, 20.76], [9.768, 9.87, 14.898], [11.432, 4.958, 16.509], [9.198, 0.483, 17.655], [8.656, 3.255, 18.17], [6.052, 2.985, 14.716], [4.056, 0.956, 17.349], [4.13, 1.965, 13.232], [0.363, 3.196, 15.04], [7.63, 3.586, 14.262], [9.2, 8.463, 14.072], [5.076, -0.328, 14.767]]}, "run_times": ["melt and quench of 2 cells with the learned potential PET-MAD, 64 runs (155 atoms): 2,180 to 5,433 s each on 4 vCPUs (AMD EPYC, Intel Xeon).", "r²SCAN relaxation, 128 runs (155 atoms): 104 to 811 s each on 16 vCPUs (AMD EPYC, Intel Xeon).", "HSE06 single point, 4 runs (155 atoms): 494 to 588 s each on 16 vCPUs (AMD EPYC)."]}